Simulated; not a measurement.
{"formula": "Li2PtH4", "space_group": "I4/mmm", "property": "refractive index and optical absorption", "method": {"name": "r²SCAN by independent particles, moved to HSE06's gap, without excitons, local fields, phonons or spin–orbit coupling", "program": "dft", "known_error": "In our tests on 54 crystals with direct gaps over 1.2 eV, it missed the refractive index measured below the gap by 3% on average, while Abbe numbers were about a quarter too high, and absorption near the edge was often only half the measured."}, "notes": ["If p, d or f levels of Pt form a band edge, spin–orbit coupling mixes them, which can shrink the spread between polarisations.", "The onsets share the error of HSE06's gap. In our tests on nine compounds of Pd, Pt or Ir without moments, none an oxide, fluoride or chloride, HSE06 missed the measured gap by 0.3 eV on average, either way.", "Coordinates of k are in the reciprocal axes of the conventional cell.", "The remaining notes are on the crystal's structure and ground state.", "The gap in r²SCAN is typically 20 to 30% too narrow, by our tests.", "With spin–orbit coupling a gap in r²SCAN is usually too narrow, so it needn't be nearer the real one than the gap without."], "caution": "Some of these results are doubtful; see the notes after them.", "values": {"refractive_index_at_long_wavelengths": 2.13, "electronic_permittivity": 4.55, "refractive_index_at_589_nm": 2.24, "refractive_index_at_589_nm_by_polarisation": {"across c": 2.21, "along c": 2.29}, "birefringence_at_long_wavelengths": 0.014, "birefringence_at_589_nm": 0.076, "abbe_number": 14, "onset_of_direct_absorption_at_1_per_μm_eV": 3.3, "onset_above_band_gap_eV": 0.32, "onset_of_direct_absorption_at_10_per_μm_eV": 3.67, "direct_absorption_at_589_nm_per_μm": 0, "efficiency_of_an_ideal_solar_cell_0.5_μm_thick_by_direct_absorption_percent": 2.0}, "structure": {"cell": {"a": 4.784, "c": 5.772}, "sites": [["Li", "4d", 0, 0.5, 0.25], ["Pt", "2a", 0, 0, 0], ["H", "8h", 0.2422, 0.2422, 0]], "relaxed_in": "r²SCAN", "starting_structure": "a guess, made by putting other elements into another crystal's structure, and relaxing or resizing it with learned potentials"}, "ground_state": {"method": "r²SCAN", "program": "dft", "energy_above_hull_meV_per_atom": 10, "magnetic_order": "none"}, "notes_on_the_results": {"notes": ["Every transition is moved up by 0.59 eV, which makes the least direct gap 3.30 eV, as in HSE06. The band gap in HSE06 is 2.97 eV, and without phonons nothing is absorbed between the two.", "The transition across r²SCAN's least direct gap, at the zone-boundary point k = (0, 0, 1), is allowed: its Kane energy 2|p|²/m is 2.26 eV, as a mean over polarisations (0.00 across c and 6.8 along c).", "Some polarisation reaches 1 per μm at 3.30 eV, and at 3.71 eV all of them do, a spread of 0.42 eV. By axis, it is first reached at 3.71 eV across c and 3.30 eV along c.", "Up to 10 eV, the mean ε₂, smoothed by 0.1 eV, has peaks of 4.8 at 5.7 eV and 4.2 at 9.4 eV.", "Sunlight (AM1.5G) offers 2.0 mA/cm² above the band gap of 2.97 eV, of which a film 500 nm thick on a mirror, with no reflection at its front, absorbs 0.8 by direct transitions. With only the radiative loss of a perfect absorber with that gap, a film's efficiency would be 2.0%. With so indirect a gap a real film also absorbs with a phonon's help, as silicon does, and could be far more efficient.", "Spin–orbit coupling, which is left out, narrows the least direct gap by 0.24 eV, and may move the onsets by as much.", "The remaining notes are on the crystal's structure and ground state.", "The crystal lies 10 meV per atom above another structure of this formula, one from our own calculations in space group P4/mmm."]}, "run_times": {"this_property": ["HSE06 single point with band energies (7 atoms, 5×5×5 k-mesh, bands at 5 k-points): 4 s on 16 vCPUs (AMD EPYC).", "r²SCAN single point with independent-particle optics (7 atoms, 256 k-points, 37 bands, k·p interpolation between the k-points): 17 s on 4 vCPUs (AMD EPYC).", "r²SCAN single point with independent-particle optics (7 atoms, 256 k-points, 1 k-point for the optics, 16 empty bands): 4 s on 4 vCPUs (AMD EPYC).", "Together these used 2.5 vCPU-minutes."]}}